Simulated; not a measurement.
{"formula": "BaPt2P3", "space_group": "P2_1/c", "property": "point defect", "of": {"defect": "Pt vacancy", "site": ["Pt", "2b", 0.5, 0, 0]}, "method": {"name": "r²SCAN supercell at one k-point, searched from several starting structures in PBEsol, corrected for its size, and set against HSE06's band edges", "program": "VASP 6.6.1, with our DFT code for the band edges and the permittivity, and pydefect 0.10.1 for the correction", "known_error": "This sort of defect wasn't checked systematically, but donors' levels deeper than 0.1 eV were 0.4 eV from measured ones on average, and anion vacancies' 0.6 eV; formation energies were 0.5 eV off for Schottky and Frenkel pairs, nearly all in halides, and a like calculation of neutral oxygen vacancies was 0.8 eV off."}, "notes": ["Each charge's spin was chosen at a k-point that splits degenerate levels, and in PBEsol unless another came close there, so a higher one may be the true one."], "caution": "Some of these results are doubtful; see the notes after them.", "structure": {"cell": {"a": 8.365, "b": 5.802, "c": 11.7, "beta": 106.78}, "sites": [["Ba", "4e", 0.2403, 0.0861, 0.3521], ["Pt", "2a", 0, 0, 0], ["Pt", "2b", 0.5, 0, 0], ["Pt", "4e", 0.3384, 0.5161, 0.1613], ["P", "4e", 0.0693, 0.1207, 0.5699], ["P", "4e", 0.2757, 0.6158, 0.5829], ["P", "4e", 0.4551, 0.1522, 0.1746]], "relaxed_in": "r²SCAN", "starting_structure": "a calculated one from the Materials Project"}, "values": {"stable_charges": null, "transition_levels": null, "formation_energy_with_fermi_level_at_valence_band_top_eV": null, "formation_energy_with_fermi_level_in_mid_gap_eV": null}, "ground_state": {"method": "r²SCAN", "program": "our DFT code", "energy_above_hull_meV_per_atom": 0, "magnetic_order": "none"}, "notes_on_the_results": {"notes": ["Two or more of the vacancy's holes can bond the anions around it in many ways, and the search began from few of those. In our tests on cations' vacancies a wider one lowered some states by over 1 eV, and changed the stable charges of 25 of 38, mostly by adding a positive one low in the gap. So at the charges that hold that many holes the energy may be too high, and a stable charge or a level may be missing or wrong. Each charge that seems stable turns on an energy that this method can't give, so none of the numbers below is settled.", "Charges from +4 to −2 were calculated, in a supercell of 48 atoms whose images lie 10.2 Å apart. There, at one mean-value k-point, away from Γ, VASP relaxed 19 defect structures with PBEsol, and then, with r²SCAN, the best at each charge that the defect held. A relaxation stops, often at its first step in the second functional, once it is predicted to gain under 4 meV more in the first or 8 meV in the second, and that gain is counted. One that runs out of steps may have up to 50 meV left. The size correction (after Kumagai and Oba) uses a static permittivity of 20 to 36 by axis. Of three sites it is on the one that is lowest at a charge of 0, by 1.68 and 1.92 eV in PBEsol. Its other charges were started only there, and on another site its levels may differ.", "The band edges are HSE06's, by our DFT code, 0.5 eV apart. Aligned by the mean electrostatic potential, HSE06's valence-band top lies 0.26 eV below r²SCAN's, and its conduction-band bottom 0.04 eV above r²SCAN's, whose gap is 0.17 eV with the supercell's settings. These values leave out spin–orbit coupling, which hardly changes the ground state's gap. Unless it is said below, a deep level stays put while those edges move, so its depth changes by that edge's shift.", "As the Fermi level rises through the gap, the defect's charge goes from +2 to 0, then −2. (+2/0) isn't settled: at a charge of +1, its electron might trap itself in so polar a crystal, and no distortion that would trap it was calculated. Whatever that state's energy, the charges +2 and 0 cross 0.24 eV above the valence-band top and 0.23 eV below the conduction-band bottom. The charge of 0 may not be stable at all, since the state at a charge of +1 may lie lower. (0/−2) isn't settled: at a charge of −1, its hole might trap itself in so polar a crystal, and no distortion that would trap it was calculated. Whatever that state's energy, the charges 0 and −2 cross 0.39 eV above the valence-band top and 0.08 eV below the conduction-band bottom. The charge of 0 may not be stable at all, since the state at a charge of −1 may lie lower.", "At a charge of 0, its 4 nearest P (at first 2.35 to 2.44 Å away) move by under 0.05 Å on average. At a charge of +2, its 4 nearest P (at first 2.35 to 2.44 Å away) move by under 0.05 Å on average. At a charge of −2, its 4 nearest P (at first 2.35 to 2.44 Å away) move about 0.05 Å outwards.", "Formation energy: 0.50 eV with the Fermi level in mid-gap (0.03 eV at the valence-band top and 0.35 eV at the conduction-band bottom), under the conditions of growth that favour the defect most, with a chemical potential, counted from the element at 0 K, of −1.33 eV for Pt, in equilibrium with solid PtP₂ from the Materials Project and solid Ba₃P₄ from the Materials Project. Under the conditions that favour it least, it costs 0.93 eV more.", "The spin isn't settled, since with two unpaired electrons the charge of +2 lies only about 0.10 eV higher than with none.", "These further numbers aren't settled. States at a charge of +1 and −1 aren't counted, since a carrier might trap itself more deeply. If they are counted, then by r²SCAN's own states, at +4, +3, +2, +1, 0, −1 and −2, (+2/+1) lies 0.23 eV below the conduction-band bottom, (+1/0) lies 0.22 eV below the conduction-band bottom, (0/−1) lies 0.13 eV below the conduction-band bottom and (−1/−2) lies 0.03 eV below the conduction-band bottom.", "The remaining notes are on the crystal's structure and ground state.", "In r²SCAN, a gap as narrow as this crystal's is often half the real one, or less."]}, "run_times": {"this_property": ["Our DFT code, r²SCAN single point (24 atoms, 18 k-points): 16 s on 4 vCPUs (AMD EPYC).", "Our DFT code, HSE06 single point with band energies, 3 runs (24 atoms, 36 k-points): from 7.2 min (bands at 6 k-points) to 9.8 min (bands at 14 k-points) on 32 vCPUs (AMD EPYC), summing to 27 min.", "Our DFT code, r²SCAN single point with band energies (24 atoms, 36 k-points, bands at 4 k-points): 9 s on 16 vCPUs (AMD EPYC).", "Our DFT code, r²SCAN DFPT Γ-point phonons, permittivity and Born charges with their ground state (24 atoms, 80 k-points, further k-points of its own for the field's response): 12 min on 16 vCPUs (AMD EPYC).", "pydefect, finite-size charge corrections, 22 runs: 2 to 3 s each on 4 vCPUs, summing to 51 s.", "Its runs, timed or not, include those on the perfect crystal, and any on an element, but not those behind its hull of competing phases."]}}